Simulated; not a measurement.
{"material": "amorphous SiO₂/largely crystalline HfO₂ with an oxide layer of Ga, at 3.6×10¹⁴ cations/cm²", "family": "thinner and thicker dipole layers between amorphous silica and largely crystalline hafnia", "design": {"dopant": "Ga", "codopant": null, "share": 50, "cations": 4}, "added_cations_1e14_per_cm2": {"Ga": 3.63}, "method": "Learned potentials made this structure. NEP89 quenched the two films, and PET-MAD relaxed them, and then, with every mass set to 25 u, melted the middle of the stack at 5000 K, held it at 3200 K for 4.5 ps, cooled it to 1400 K in 9 ps and then to 100 K, and relaxed it. r²SCAN at 500 eV (PAW, Γ point, dipole correction) then relaxed it for up to 12 steps, towards 0.12 eV/Å. Atoms tagged 0 stayed where the potentials put them, and those tagged 2 moved as one body. The undoped stacks' and crystalline oxides' values were calculated beforehand in the DFT code, with the same PAW files. A threshold shift is the vacuum step of a blank, which is the same stack with a layer of HfO₂, less this stack's. The blank's layer has as many cations as this one. What HSE06 adds to the blank is taken from a blank with eight. No cell was tested for whether bonds still join the silica to the hafnia.", "check_against_measurements": "At this dose the method failed its check. With La, Al and Y, mean shifts from the blank were 0.165 V off, where predicting no shift gives 0.166, though the three came out in the measured order. From the stack with no layer, which wasn't the check's zero, they were 0.05 V off. The measured values were interpolated or scaled from other doses, and the other elements and quantities are unchecked at this one. No measured shift was compared for Ga.", "limits": "There is no silicon channel, gate metal or fixed charge, and the layer was put at the interface by hand. The potentials have no explicit long-range electrostatics. PET-MAD's energies favour large dipoles more than r²SCAN's do, so it probably exaggerates differences between layers. The slab's free faces can set its gap. The melt's height is fixed by an assumed volume for each oxide, which the added thickness mostly repeats.", "note": "This is one small glass. Its step scatters from glass to glass by 0.6 to 1.2 V, depending on the layer, so only the mean of many is a prediction. A state's shares are as the DFT code divides it among the atoms, and another division would give other shares.", "zero_of_the_shifts": "The blank only adds HfO₂ to HfO₂, which should shift nothing, yet its vacuum step lies 0.21 ± 0.05 V from that of the stack with no layer, for an unknown cause. So the zero of these shifts is unsure by about that much, and those from the blank were mostly more negative than the measured ones.", "threshold_shift_of_all_cells_V": {"mean": 0.1, "standard_error": 0.074, "cells": 126, "mean_from_the_stack_with_no_layer": 0.311}, "r2SCAN": {"vacuum_step_hafnia_less_silica_eV": -1.656, "slab_gap_eV": 4.418, "highest_filled_state_shares": {"O": 0.94, "Si": 0.0, "Hf": 0.05, "Ga": 0.01}, "lowest_empty_state_shares": {"O": 0.42, "Si": 0.0, "Hf": 0.57, "Ga": 0.01}, "threshold_shift_V": 0.428, "largest_force_left_eV_per_angstrom": 0.068, "dopants": {"Ga": {"effective_coordination_number": 3.9, "oxygen_bond_angstrom": 1.833, "share_of_its_oxygens_on_Si": 0.47, "share_of_its_oxygens_on_Hf": 0.6}}, "Si_O_Si_bridges": 43, "oxygens_on_one_Si": 10, "O_O_bonds": 0}, "structure_from_the_learned_potentials": {"cell_angstrom": [10.5, 10.5, 28.0], "elements": "O Si Si O O O Si O O O O Si O Si Si O Si Si O O O Si Si O O O O O O O O O Si O O O Si Si O O O Si O O O O Si O Si O Si O O O O Si O O Si Si O O Si Si O O Si O Si O O O Hf O O Hf O O Hf O O O Hf Hf Hf O O Hf O O Hf O O Hf O O O Hf O O O O O O Hf Hf O O O O O O O O O O O Hf Hf O O O O O O Hf Hf O O Hf O O Hf Hf Hf O O O O Hf O Hf Hf Hf O O Ga O Ga O Ga Ga O O", "tags": "1101111001111010111110111011011110010100000000110000011001111100100100001221221122211221221112221111111221112112122212211121221222112222211112211111111111", "positions_angstrom": [[1.462, 2.424, 9.706], [1.644, 8.004, 9.591], [0.545, 3.571, 9.03], [0.772, 1.846, 12.106], [0.084, 4.634, 10.166], [8.451, 1.814, 9.938], [7.168, 2.526, 10.677], [4.433, 6.752, 5.444], [5.133, 9.379, 5.94], [7.359, 9.966, 9.823], [4.858, 5.498, 9.669], [10.002, 6.067, 10.668], [9.099, 4.141, 14.144], [8.955, 9.348, 7.08], [6.84, 8.568, 13.855], [5.259, 4.156, 5.5], [10.146, 5.205, 13.623], [9.054, 7.802, 14.587], [1.22, 0.785, 16.596], [7.289, 2.548, 12.251], [8.417, 8.539, 13.268], [8.358, 6.497, 8.334], [3.452, 9.844, 11.318], [3.512, 6.412, 12.582], [2.898, 3.498, 11.652], [4.256, 7.725, 7.881], [8.66, 6.462, 9.897], [9.695, 5.868, 12.214], [6.817, 6.023, 8.257], [4.006, 1.664, 15.166], [10.048, 6.554, 14.588], [0.627, 10.04, 13.485], [5.865, 0.12, 9.661], [9.848, 2.943, 8.056], [9.446, 10.3, 8.294], [3.604, 9.082, 12.734], [4.066, 5.213, 5.878], [2.088, 2.182, 11.212], [5.896, 3.523, 7.91], [5.955, 1.586, 5.984], [10.474, 4.151, 5.767], [6.244, 3.152, 6.364], [1.408, 8.662, 8.117], [2.59, 8.597, 5.876], [10.284, 9.016, 6.155], [8.441, 7.936, 7.654], [4.097, 7.67, 13.419], [9.716, 10.423, 11.107], [6.064, 0.06, 6.598], [7.864, 3.404, 6.177], [1.165, 8.214, 6.584], [2.559, 4.74, 5.43], [1.379, 4.453, 7.933], [5.876, 1.624, 10.264], [3.085, 0.918, 11.369], [1.242, 4.994, 6.382], [0.971, 6.608, 6.413], [2.559, 6.667, 9.504], [10.372, 0.552, 12.471], [8.805, 0.235, 9.764], [4.836, 9.699, 10.484], [7.018, 4.047, 10.134], [9.262, 3.897, 6.842], [3.867, 6.323, 8.67], [2.251, 9.16, 10.494], [5.434, 0.229, 8.098], [4.122, 8.143, 6.283], [0.394, 7.385, 10.395], [6.134, 4.733, 8.971], [9.126, 5.378, 7.484], [7.634, 10.082, 6.441], [3.843, 5.244, 7.477], [3.827, 2.326, 17.042], [5.534, 7.687, 20.753], [5.532, 10.41, 20.56], [10.381, 0.137, 15.291], [9.033, 7.686, 20.752], [7.285, 5.201, 22.515], [0.411, 7.354, 17.146], [7.212, 6.266, 18.95], [9.036, 10.41, 20.56], [0.283, 2.76, 22.565], [9.033, 3.908, 22.142], [9.106, 4.852, 18.465], [7.381, 2.289, 17.182], [3.782, 5.201, 22.515], [9.031, 2.436, 20.752], [3.731, 7.503, 17.017], [3.782, 8.009, 22.567], [7.283, 2.759, 22.57], [9.002, 10.24, 18.507], [0.266, 1.047, 18.909], [9.838, 8.728, 15.682], [9.035, 9.157, 22.143], [0.284, 8.009, 22.566], [0.284, 10.452, 22.517], [1.167, 4.732, 13.654], [2.119, 4.846, 18.468], [7.364, 3.802, 18.609], [5.495, 6.102, 16.924], [5.742, 7.656, 13.155], [5.495, 8.615, 16.933], [0.093, 8.983, 18.405], [0.282, 5.202, 22.515], [2.034, 3.907, 22.141], [7.066, 7.322, 17.244], [2.007, 6.13, 16.873], [5.777, 0.791, 16.917], [7.283, 10.45, 22.517], [3.627, 0.982, 18.591], [9.388, 1.17, 13.709], [9.035, 5.161, 20.557], [3.805, 3.74, 18.723], [2.034, 10.41, 20.56], [5.534, 5.161, 20.559], [5.534, 2.436, 20.754], [7.358, 1.065, 18.905], [5.534, 3.908, 22.142], [7.283, 6.572, 21.041], [3.764, 6.295, 18.85], [9.004, 6.409, 17.071], [0.346, 6.337, 18.893], [2.034, 2.435, 20.752], [2.02, 3.268, 17.009], [3.783, 2.76, 22.568], [3.783, 1.321, 21.043], [5.512, 4.807, 18.474], [7.284, 8.009, 22.569], [2.032, 5.161, 20.558], [2.034, 9.157, 22.142], [0.349, 3.844, 18.868], [7.488, 7.641, 15.179], [0.282, 6.571, 21.04], [5.534, 9.157, 22.143], [0.282, 1.321, 21.042], [2.033, 7.687, 20.75], [3.783, 10.451, 22.518], [9.266, 3.2, 17.05], [8.891, 0.608, 16.678], [1.948, 10.095, 18.325], [6.358, 10.027, 14.184], [7.282, 1.321, 21.043], [3.783, 6.572, 21.041], [5.496, 10.018, 18.402], [5.567, 3.341, 16.994], [3.79, 7.582, 14.983], [2.6, 4.925, 12.633], [7.434, 8.976, 18.431], [8.206, 2.642, 13.762], [3.698, 9.0, 18.587], [0.424, 2.433, 17.583], [5.646, 0.966, 14.997], [1.984, 8.688, 16.824], [7.084, 2.175, 15.109]]}, "structure_after_r2SCAN": {"cell_angstrom": [10.5, 10.5, 28.0], "elements": "O Si Si O O O Si O O O O Si O Si Si O Si Si O O O Si Si O O O O O O O O O Si O O O Si Si O O O Si O O O O Si O Si O Si O O O O Si O O Si Si O O Si Si O O Si O Si O O O Hf O O Hf O O Hf O O O Hf Hf Hf O O Hf O O Hf O O Hf O O O Hf O O O O O O Hf Hf O O O O O O O O O O O Hf Hf O O O O O O Hf Hf O O Hf O O Hf Hf Hf O O O O Hf O Hf Hf Hf O O Ga O Ga O Ga Ga O O", "tags": "1101111001111010111110111011011110010100000000110000011001111100100100001221221122211221221112221111111221112112122212211121221222112222211112211111111111", "positions_angstrom": [[1.451, 2.43, 9.715], [1.647, 8.009, 9.589], [0.545, 3.571, 9.03], [0.714, 1.887, 12.115], [0.081, 4.638, 10.164], [8.45, 1.819, 9.922], [7.171, 2.537, 10.654], [4.433, 6.752, 5.444], [5.133, 9.379, 5.94], [7.347, 9.98, 9.832], [4.857, 5.494, 9.67], [9.996, 6.072, 10.656], [9.12, 4.124, 14.138], [8.955, 9.348, 7.08], [6.732, 8.682, 13.822], [5.259, 4.156, 5.5], [10.096, 5.25, 13.617], [8.925, 7.866, 14.557], [1.139, 0.919, 16.59], [7.284, 2.562, 12.228], [8.306, 8.599, 13.23], [8.358, 6.497, 8.334], [3.416, 9.893, 11.305], [3.436, 6.502, 12.54], [2.83, 3.541, 11.682], [4.256, 7.725, 7.881], [8.658, 6.48, 9.894], [9.655, 5.872, 12.194], [6.817, 6.023, 8.257], [3.881, 1.787, 15.116], [9.884, 6.596, 14.565], [0.58, 10.076, 13.492], [5.856, 0.138, 9.662], [9.848, 2.943, 8.056], [9.446, 10.3, 8.294], [3.531, 9.169, 12.741], [4.066, 5.213, 5.878], [2.04, 2.216, 11.231], [5.896, 3.523, 7.91], [5.955, 1.586, 5.984], [10.474, 4.151, 5.767], [6.244, 3.152, 6.364], [1.408, 8.662, 8.117], [2.59, 8.597, 5.876], [10.284, 9.016, 6.155], [8.441, 7.936, 7.654], [4.006, 7.748, 13.403], [9.704, 10.436, 11.106], [6.064, 0.06, 6.598], [7.864, 3.404, 6.177], [1.165, 8.214, 6.584], [2.559, 4.74, 5.43], [1.379, 4.453, 7.933], [5.873, 1.645, 10.249], [3.04, 0.96, 11.372], [1.242, 4.994, 6.382], [0.971, 6.608, 6.413], [2.563, 6.672, 9.506], [10.325, 0.583, 12.474], [8.797, 0.239, 9.758], [4.815, 9.742, 10.501], [7.042, 4.057, 10.116], [9.262, 3.897, 6.842], [3.867, 6.323, 8.67], [2.241, 9.187, 10.472], [5.434, 0.229, 8.098], [4.122, 8.143, 6.283], [0.402, 7.384, 10.4], [6.134, 4.733, 8.971], [9.126, 5.378, 7.484], [7.634, 10.082, 6.441], [3.843, 5.244, 7.477], [3.669, 2.445, 16.986], [5.373, 7.806, 20.715], [5.371, 10.529, 20.522], [10.338, 0.187, 15.287], [8.872, 7.805, 20.714], [7.124, 5.319, 22.477], [0.254, 7.473, 17.132], [7.049, 6.389, 18.917], [8.875, 10.528, 20.522], [0.122, 2.878, 22.527], [8.872, 4.026, 22.104], [8.95, 4.969, 18.436], [7.228, 2.413, 17.142], [3.621, 5.32, 22.477], [8.87, 2.555, 20.714], [3.575, 7.618, 16.982], [3.621, 8.128, 22.529], [7.122, 2.878, 22.532], [8.849, 10.37, 18.467], [0.106, 1.175, 18.872], [9.725, 8.794, 15.634], [8.874, 9.275, 22.105], [0.123, 8.127, 22.528], [0.123, 10.57, 22.479], [1.143, 4.871, 13.672], [1.962, 4.962, 18.438], [7.206, 3.926, 18.567], [5.349, 6.219, 16.886], [5.648, 7.734, 13.152], [5.334, 8.733, 16.906], [-0.064, 9.112, 18.367], [0.121, 5.32, 22.477], [1.873, 4.025, 22.103], [6.908, 7.446, 17.216], [1.845, 6.256, 16.854], [5.643, 0.9, 16.861], [7.122, 10.568, 22.479], [3.489, 1.101, 18.544], [9.323, 1.184, 13.708], [8.874, 5.279, 20.519], [3.649, 3.856, 18.677], [1.873, 10.528, 20.522], [5.373, 5.28, 20.521], [5.373, 2.554, 20.716], [7.211, 1.193, 18.858], [5.373, 4.026, 22.104], [7.122, 6.69, 21.003], [3.612, 6.413, 18.817], [8.85, 6.528, 17.048], [0.189, 6.456, 18.87], [1.873, 2.554, 20.714], [1.863, 3.402, 16.972], [3.622, 2.878, 22.53], [3.622, 1.439, 21.005], [5.357, 4.926, 18.432], [7.123, 8.127, 22.531], [1.871, 5.279, 20.52], [1.873, 9.275, 22.104], [0.194, 3.961, 18.843], [7.361, 7.781, 15.17], [0.121, 6.69, 21.002], [5.373, 9.276, 22.105], [0.121, 1.439, 21.004], [1.872, 7.806, 20.712], [3.622, 10.569, 22.48], [9.11, 3.32, 17.03], [8.81, 0.706, 16.624], [1.804, 10.215, 18.299], [6.251, 10.15, 14.121], [7.121, 1.44, 21.005], [3.622, 6.69, 21.003], [5.341, 10.14, 18.358], [5.413, 3.454, 16.956], [3.667, 7.654, 14.958], [2.554, 5.0, 12.613], [7.286, 9.104, 18.382], [8.158, 2.67, 13.756], [3.54, 9.119, 18.552], [0.271, 2.556, 17.542], [5.523, 1.085, 14.945], [1.825, 8.819, 16.78], [6.965, 2.29, 15.069]]}, "run_times": ["melt and quench of 2 cells with the learned potential PET-MAD, 64 runs (154 atoms): 1,950 to 4,652 s each on 4 vCPUs (AMD EPYC, Intel Xeon).", "r²SCAN relaxation, 128 runs (154 atoms): 86 to 663 s each on 16 vCPUs (AMD EPYC, Intel Xeon).", "HSE06 single point, 4 runs (154 atoms): 330 to 685 s each on 16 vCPUs (AMD EPYC, Intel Xeon)."]}